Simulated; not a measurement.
{"formula": "SrNiCuAl5", "space_group": "Imm2", "property": "orbital make-up of the electronic states", "method": {"name": "r²SCAN, with Löwdin's projections of the states", "program": "our DFT code", "known_error": "In our tests on 61 crystals, our DFT code and VASP agreed within 0.05 eV on a centre and 1 point on a share nine times in ten, but another choice of orbitals often changes a share by 10 to 60% of itself, and typically moves a centre by 0.1 eV, or by 0.3 for an early metal's d and 0.7 for a metal's p."}, "notes": ["Our DFT code projects the states on free atoms' orbitals, made orthogonal by Löwdin's method, and our own script averages over energy, so counts and shares are approximate.", "A shell's centre is the mean energy of the middle 80% of its filled states, over all its element's atoms, and its marks are the means around their 10% and 90% points. Its count includes its share of the bonds, so a formally empty shell has one too.", "Energies are from the Fermi level, and states are counted down to −12 eV, or −17 for Al 3p. A shell may have gaps between its marks, so its centre is a mean and needn't be a level. Weight in a distant band can pull a mark far out, and the centre too.", "Densities of states are of both spins, and are converged to about 5%, except beside narrow peaks and in dips. Those at the Fermi level are averaged over about 0.1 eV, so beside a steep edge they take in its tail.", "The rest of the states lies in shells that aren't named, such as most elements' outer s, or in no orbital, as between the atoms. Most metals' empty p shells aren't projected on, so their neighbours' counts and shares take in part of that weight.", "The empty d shell of Sr is projected on for the shares, and not for the counts.", "The d shell of Sr is wide enough to take in part of the neighbours' states, so its weight at the Fermi level can be too high."], "structure": {"cell": {"a": 4.007, "b": 7.172, "c": 9.779}, "sites": [["Sr", "2a", 0, 0, 0], ["Ni", "2b", 0, 0.5, 0.2339], ["Cu", "2b", 0, 0.5, 0.7596], ["Al", "2b", 0, 0.5, 1.0007], ["Al", "4d", 0, 0.1826, 0.6609], ["Al", "4d", 0, 0.1915, 0.3406]], "relaxed_in": "r²SCAN", "starting_structure": "a calculated one from the Open Quantum Materials Database"}, "values": {"filled_shells": {"Ni 3d": {"electrons_per_atom": 9.0, "centre_eV": -2.35, "lower_mark_eV": -3.4, "upper_mark_eV": -1.2}, "Cu 3d": {"electrons_per_atom": 9.7, "centre_eV": -4.11, "lower_mark_eV": -4.9, "upper_mark_eV": -3.1}, "Al 3p": {"electrons_per_atom": 2.4, "centre_eV": -3.37, "lower_mark_eV": -7.5, "upper_mark_eV": -0.7}}, "states_at_the_fermi_level_per_eV_per_atom": 0.26, "mean_states_per_eV_per_atom_in_ranges_from_the_fermi_level": {"−1.5 to 0 eV": 0.45, "−0.3 to 0 eV": 0.27, "0 to 0.3 eV": 0.26, "0 to 1.5 eV": 0.24}, "shares_at_the_fermi_level_percent": {"Al 3p": 54, "Ni 3d": 14, "Sr 4d": 12, "Cu 3d": 3, "the rest": 17}, "states_at_the_fermi_level_per_eV_per_atom_of_its_element": {"Sr 4d": 0.26, "Ni 3d": 0.29, "Cu 3d": 0.063, "Al 3p": 0.23}}, "ground_state": {"method": "r²SCAN", "program": "our DFT code", "energy_above_hull_meV_per_atom": 0, "magnetic_order": "none"}, "notes_on_the_results": {"notes": ["Within 1.5 eV of the Fermi level the density of states, per eV and atom and averaged over about 0.1 eV, is highest (0.70) at the lower end of that range. Within 1.5 eV of the Fermi level it is lowest (0.19) at +1.40 eV."]}, "run_times": {"this_property": ["Our DFT code, r²SCAN single point with density of states, 2 runs (8 atoms, 10×10×10 k-mesh, 19×19×19 k-mesh for the density of states): 64 to 69 s each on 16 vCPUs (AMD EPYC).", "Of these, the runs added for the analysis of the shells (methods run: r²SCAN) used 18 vCPU-minutes.", "Of these, the runs added for the analysis of the Fermi level (methods run: r²SCAN) used 17 vCPU-minutes.", "A calculation may also rest on runs that weren't added for it."]}}